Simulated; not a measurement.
{"formula": "Nb3Se5Cl7", "space_group": "P2_1/m", "property": "the gap and the moments in a hybrid functional", "method": {"name": "a hybrid functional, starting from the crystal as relaxed in r²SCAN+rVV10", "program": "dft", "settings": {"hybrid": "r2SCAN0"}, "run_in": "r²SCAN0", "as_run": ["The DFT code calculated the crystal as relaxed in r²SCAN+rVV10, with no atom moved, in r²SCAN0, which has 25% exact exchange at every range, with the rest of exchange and correlation from r²SCAN."], "in_general": "Bands and any moments are made self-consistent in the hybrid from the ground state's magnetic order, with atoms held and without spin–orbit coupling. The less a crystal screens, the more exact exchange it needs. In our tests against 125 nonmagnetic solids' measured gaps, HSE06 was mostly nearer where PBE0 gave under 5 eV, which averaged 0.5 too wide. PBE0 was nearer above. Beyond 6.5 eV both fell short. The DFT code gives the levels and the moments, and our own scripts find the band edges among them."}, "notes": ["The DFT code calculated the crystal as relaxed in r²SCAN+rVV10, with no atom moved, in r²SCAN0, which has 25% exact exchange at every range, with the rest of exchange and correlation from r²SCAN."], "structure": {"cell": {"a": 7.62, "b": 12.661, "c": 8.093, "beta": 106.88}, "sites": [["Nb", "2e", 0.0958, 0.25, 0.018], ["Nb", "4f", 0.4769, 0.1096, 0.4405], ["Se", "2e", 0.0719, 0.25, 0.7322], ["Se", "4f", 0.2112, 0.5298, 0.3728], ["Se", "4f", 0.3131, 0.026, 0.6548], ["Cl", "2e", 0.2103, 0.25, 0.3713], ["Cl", "2e", 0.5547, 0.25, 0.6833], ["Cl", "2e", 0.6754, 0.25, 0.3525], ["Cl", "4f", 0.1078, 0.6171, 0.9613], ["Cl", "4f", 0.3526, 0.1169, 0.0984]], "relaxed_in": "r²SCAN+rVV10", "starting_structure": "a measured one from the Crystallography Open Database"}, "values": {"band_gap_by_r²SCAN0_in_eV": 2.95}, "notes_on_the_results": {"notes": ["Band gap (r²SCAN0): 2.95 eV, direct, at the zone-boundary point k = (0.5, 0, −0.5). The conduction bands are as low at the zone-boundary point k = (0, 0, 0.5), to within 0.01 eV. r²SCAN+rVV10's own gap is 1.25 eV, from the zone-boundary point k = (0.5, 0, 0) to the zone-boundary point k = (0, 0, 0.5), and its least direct gap is 1.29 eV. Here k is in the reciprocal axes of the conventional cell."]}, "run_times": {"this_calculation": ["r²SCAN0 single point with band energies (30 atoms, 12 k-points, bands at 7 k-points): 56 s on 32 vCPUs (AMD EPYC)."]}}